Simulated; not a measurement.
{"formula": "Y2W2C3", "space_group": "C2/m", "property": "electric field gradients and quadrupole couplings", "method": {"name": "r²SCAN", "program": "dft", "known_error": "In our tests on 74 crystals, 83 quadrupole couplings of various elements lay typically 10% from the measured ones, and within 25% four times in five, though small ones can be far off."}, "notes": ["The gradients are for atoms at rest. Vzz is the tensor's principal value of largest size. A site's number counts its element's sites in the structure's order.", "Spin–orbit coupling is left out, which can move the gradients at and beside W. In our tests it moved some heavy elements' by next to nothing, and Bi's in Bi₂Se₃ by over half.", "We haven't compared a gradient at W with measurement, so the known error doesn't cover it."], "caution": "Some of these results are doubtful; see the notes after them.", "values": {"sites": {"Y": {"Vzz_1e21_V_per_m2": -6.76, "asymmetry": 0.15}, "W": {"Vzz_1e21_V_per_m2": -22.1, "asymmetry": 0.3}, "C1": {"Vzz_1e21_V_per_m2": -2.45, "asymmetry": 0.35, "Vzz_axis": "towards a neighbouring W"}, "C2": {"Vzz_1e21_V_per_m2": 0.95, "asymmetry": 0.74, "Vzz_axis": "at 65° to its shortest bond (to W)"}}}, "structure": {"cell": {"a": 11.317, "b": 3.385, "c": 5.688, "beta": 107.23}, "sites": [["Y", "4i", 0.3866, 0, 0.6754], ["W", "4i", 0.1505, 0, 0.876], ["C", "2a", 0, 0, 0], ["C", "4i", 0.2721, 0, 0.24]], "relaxed_in": "r²SCAN", "starting_structure": "a guess, made by putting other elements into another crystal's structure, and relaxing or resizing it with learned potentials"}, "ground_state": {"method": "r²SCAN", "program": "dft", "energy_above_hull_meV_per_atom": 37, "magnetic_order": "none"}, "notes_on_the_results": {"notes": ["By Löwdin's projections, C1's p orbital along the axis of Vzz holds 1.21 electrons, and the two across it 1.11 each on average; C2's p orbital along the axis of Vzz holds 1.10 electrons, and the two across it 1.16 each on average. These counts move charge from anions to cations, so they compare only between sites with like neighbours, and to about 0.03 electron. In our tests an imbalance of under 0.2 electron followed the gradient poorly.", "At Y and W, a coarser mesh of k-points may change the gradient by up to a quarter, or by 0.04 × 10²¹ V/m² where it is small.", "The remaining notes are on the crystal's structure and ground state.", "The crystal lies 37 meV per atom above another structure of this formula, one from OQMD in space group C2/m too but with its atoms arranged differently."]}, "run_times": {"this_property": ["r²SCAN single point with electric field gradients, 2 runs (7 atoms): 9 s (1,760 k-points) and 18 s (3,960 k-points) on 16 vCPUs (AMD EPYC).", "r²SCAN single point (7 atoms, 972 k-points): 11 s on 16 vCPUs (Intel Xeon).", "Together these used 10 vCPU-minutes."]}}